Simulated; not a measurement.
{"material": "Sb on AlAs(001)", "family": "semiconductors under one contact", "design": {"semiconductor": "AlAs", "face": "(001)", "contact": "Sb"}, "name": "Sb on AlAs(001)", "semiconductor": "AlAs", "semiconductor_face": "(001)", "contact": "Sb", "contact_structure": "arsenic type", "contact_space_group": "R-3m", "spin": "none, so any magnetic order is left out", "terminating_element": null, "segregated_element": null, "method": "Periodic cells of alternating semiconductor and contact, each with two interfaces and its own orientation of the contact, which takes the strain. The learned potential PET-MAD chose each cell's endings and arrangement. Our DFT code then relaxed all but the semiconductor's middle in r²SCAN (PAW, 480 eV). A barrier joins r²SCAN's Fermi level to the bulk's HSE06 band edges through the electrostatic potential in that middle, with spin–orbit coupling in the valence edge. It and the interface energy are means of the cell's two interfaces. The interface energy is against the bulk semiconductor and the strained contact, whose strain energy is the learned potential's, at the chemical potentials given, which are in the middle of any range that is left free, and against the pure element for any added atoms. That with no reservoir has each cell at the potentials that favour it least, of those that the two crystals allow. A relaxation has settled once its forces are under 0.12 eV/Å and the next step promises under 0.03 eV, or once they are under 0.35 eV/Å and two steps have gained under 0.03 eV.", "check_against_measurements": {"summary": "The calculated electron barriers were compared with 84 published values, for cleanly laid metals and a few silicides on 16 semiconductors, and their difference between two semiconductors under one contact was 0.42 eV off (root mean square), or 0.38 eV without two partly finished cases. Diamond, SiC, GaN and ZnO were then set aside, as their barriers had been 0.6 to 1.2 eV off in separate checks of changing the contact, and on the other eleven it was 0.30 eV off, against 0.58 eV for predicting none, with barriers that were 0.16 eV too low on average, and nearly 0.4 eV on ZnS, ZnTe and CdTe. The difference between two contacts on one III–V crystal was worse than predicting none, and so was that between two nitrides or other such compounds on Si or Ge. On Ge, counting a later comparison, six of the seven contacts that were calculated under 0.35 eV measure 0.49 to 0.60. The ordered alloys, InAs, GaSb, AlSb, AlP, BP, BAs, BeTe, CdSe, the polar faces of CdS, compound contacts on any of these but Si and Ge, hole barriers, interface energies and the effect of changing the face are unchecked.", "properties": {"electron barrier": {"bar": "missed, with an error in a change of 0.42 eV, against a bar of 0.40 and 1.50 for predicting no change, once two partly finished cases are counted", "least_change_taken_as_resolved": "0.45 eV"}}, "failed": {"a barrier's change between two contacts on one III–V crystal": "an error in a change of 0.22 eV, against a bar of 0.40 and 0.17 for predicting no change", "a barrier's change between two nitrides or other such compounds on Si or Ge": "an error in a change of 0.36 eV, against a bar of 0.40 and 0.26 for predicting no change"}}, "notes": ["arsenic's chemical potential is against its layers as r²SCAN relaxed them, which lie much further apart than in grey arsenic", "every interface is clean and at 0 K; the search lets the outer 3 to 4 Å of each crystal mix, which for a reactive metal can take up most or all of the contact, as that may be only 11 Å thick", "the search is short and can miss the lowest arrangement, and the barriers have no image lowering or band bending", "the k-mesh is shifted to leave out the zone's centre, so states at a band's very edge aren't sampled; a negative barrier means that the Fermi level lies in the band, and its size is rough", "VASP supplied the band edges' small steps from the k-mesh to the true extrema, and the spin–orbit shift"], "electron_barrier_eV": 0.62, "hole_barrier_eV": 1.37, "hse06_band_gap_eV": 1.99, "interface_energy_J_per_m2": 0.74, "interface_energy_with_no_reservoir_J_per_m2": 0.93, "values_are": "means over the cells", "cells_without_a_result": 0, "barrier_standard_error_eV": 0.08, "barrier_standard_error_is": "from the 0.14 eV by which such a contact's cells usually scatter", "chemical_potentials_against_the_elements_eV": {"Al": -0.63, "As": -0.63, "Sb": 0.0}, "cells": [{"contact_face": "(11-20)", "contact_strains_percent": [6.8, 3.9], "area_angstrom2": 96.7, "formula": "Al48As42Sb42", "electron_barrier_eV": 0.75, "hole_barrier_eV": 1.24, "interface_energy_J_per_m2": 0.6, "rough_electron_barriers_at_the_semiconductors_upper_and_lower_faces_from_the_field_in_its_middle_eV": [0.68, 0.82], "k_mesh": [4, 2, 1], "largest_force_eV_per_angstrom": 0.08, "relaxation_settled": true, "thickest_mixed_layer_angstrom": 0.0, "contact_atoms": 42, "contact_atoms_over_3.6_angstrom_from_the_semiconductors": 30, "structure_from_the_learned_potential": {"lattice_angstrom": [[8.028, 0.0, 0.0], [0.0, 12.041, 0.0], [-1.764, 3.306, 36.21]], "species": ["Sb", "Sb", "Sb", "Sb", "Sb", "Sb", "Sb", "Sb", "Sb", "Sb", "Sb", "Sb", "Al", "Al", "Al", "Al", "Al", "Al", "As", "As", "As", "As", "As", "As", "Al", "Al", "Al", "Al", "Al", "Al", "As", "As", "As", "As", "As", "As", "Al", "Al", "Al", "Al", "Al", "Al", "As", "As", "As", "As", "As", "As", "Al", "Al", "Al", "Al", "Al", "Al", "As", "As", "As", "As", "As", "As", "Al", "Al", "Al", "Al", "Al", "Al", "As", "As", "As", "As", "As", "As", "Al", "Al", "Al", "Al", "Al", "Al", "As", "As", "As", "As", "As", "As", "Al", "Al", "Al", "Al", "Al", "Al", "As", "As", "As", "As", "As", "As", "Al", "Al", "Al", "Al", "Al", "Al", "Sb", "Sb", "Sb", "Sb", "Sb", "Sb", "Sb", "Sb", "Sb", "Sb", "Sb", "Sb", "Sb", "Sb", "Sb", "Sb", "Sb", "Sb", "Sb", "Sb", "Sb", "Sb", "Sb", "Sb", "Sb", "Sb", "Sb", "Sb", "Sb", "Sb"], "cartesian_positions_angstrom": [[2.264, 11.748, -14.156], [4.608, 10.12, -14.188], [7.414, 1.802, -14.106], [2.707, 5.976, -14.063], [4.904, 3.281, -13.746], [8.222, 7.432, -13.655], [8.034, 10.637, -11.809], [4.132, 1.372, -11.727], [7.983, 5.327, -11.719], [3.917, 6.719, -11.532], [0.05, 1.483, -11.351], [4.042, 9.577, -11.417], [1.829, 6.1, -9.999], [2.252, 2.039, -9.99], [6.094, 6.026, -10.046], [1.843, 10.127, -9.955], [5.927, 1.916, -9.885], [6.197, 10.045, -9.921], [2.04, 4.059, -8.6], [5.974, 4.013, -8.594], [1.899, 8.087, -8.542], [2.078, 0.052, -8.504], [6.071, 7.999, -8.55], [6.013, 11.994, -8.435], [-0.004, 4.003, -7.17], [3.988, 8.03, -7.172], [4.007, 4.028, -7.106], [0.038, 0.016, -7.086], [4.023, 12.021, -7.018], [-0.02, 8.022, -7.037], [4.015, 2.025, -5.674], [4.011, 6.041, -5.707], [4.01, 9.991, -5.675], [8.03, 2.028, -5.695], [8.03, 5.985, -5.689], [8.029, 10.049, -5.666], [6.021, 10.034, -4.257], [6.021, 2.007, -4.257], [6.021, 6.021, -4.257], [2.007, 10.034, -4.257], [2.007, 2.007, -4.257], [2.007, 6.021, -4.257], [6.021, 0.0, -2.838], [6.021, 4.014, -2.838], [6.021, 8.028, -2.838], [2.007, 12.041, -2.838], [2.007, 4.014, -2.838], [2.007, 8.028, -2.838], [0.0, 8.028, -1.419], [0.0, 0.0, -1.419], [0.0, 4.014, -1.419], [4.014, 8.028, -1.419], [4.014, 0.0, -1.419], [4.014, 4.014, -1.419], [0.0, 10.034, 0.0], [0.0, 2.007, 0.0], [0.0, 6.021, 0.0], [4.014, 10.034, 0.0], [4.014, 2.007, 0.0], [4.014, 6.021, 0.0], [2.007, 6.021, 1.419], [2.007, 10.034, 1.419], [2.007, 2.007, 1.419], [6.021, 6.021, 1.419], [6.021, 10.034, 1.419], [6.021, 2.007, 1.419], [2.007, 8.028, 2.838], [2.007, 0.0, 2.838], [2.007, 4.014, 2.838], [6.021, 8.028, 2.838], [6.021, 0.0, 2.838], [6.021, 4.014, 2.838], [4.014, 4.014, 4.257], [4.014, 8.028, 4.257], [4.014, 0.0, 4.257], [8.028, 4.014, 4.257], [8.028, 8.028, 4.257], [8.028, 0.0, 4.257], [4.021, 6.021, 5.679], [4.039, 10.036, 5.692], [4.035, 2.004, 5.693], [8.006, 6.018, 5.693], [8.021, 10.034, 5.681], [8.006, 2.008, 5.694], [2.007, 2.005, 7.057], [2.011, 10.072, 7.063], [2.007, 5.987, 7.065], [6.004, 6.077, 7.123], [6.038, 9.98, 7.126], [6.02, 2.006, 7.15], [2.01, 8.031, 8.404], [6.076, 11.977, 8.562], [5.968, 4.078, 8.557], [1.952, 3.964, 8.529], [2.062, 0.047, 8.537], [6.022, 8.027, 8.679], [0.123, 7.971, 9.96], [3.895, 8.088, 9.964], [0.071, -0.024, 9.977], [3.942, 4.024, 9.967], [4.066, 11.932, 9.971], [7.979, 4.114, 9.965], [0.816, 10.021, 11.55], [3.171, 6.025, 11.523], [4.55, 1.988, 11.544], [7.491, 2.022, 11.546], [0.3, 6.026, 11.747], [3.704, 10.03, 11.763], [3.283, 1.241, 14.034], [0.76, 2.82, 13.995], [3.826, 6.832, 14.192], [0.173, 9.238, 14.251], [6.143, 5.117, 14.069], [5.856, 10.899, 14.088], [2.126, 5.253, 16.001], [4.497, 9.425, 16.173], [7.263, 1.198, 15.866], [1.87, 10.881, 16.058], [4.797, 2.916, 15.873], [7.508, 6.647, 16.104], [5.872, 5.26, 18.25], [0.583, 9.355, 18.191], [3.19, 1.314, 18.009], [6.068, 10.83, 18.238], [0.67, 2.791, 17.992], [3.367, 6.77, 18.167], [1.72, 5.196, 20.305], [4.887, 9.386, 20.449], [7.196, 1.404, 20.072], [2.309, 10.981, 20.243], [4.697, 2.915, 20.011], [7.241, 6.827, 20.351]]}, "structure_relaxed_in_r2scan": {"lattice_angstrom": [[8.028, 0.0, 0.0], [0.0, 12.041, 0.0], [-1.795, 3.37, 36.29]], "species": ["Sb", "Sb", "Sb", "Sb", "Sb", "Sb", "Sb", "Sb", "Sb", "Sb", "Sb", "Sb", "Al", "Al", "Al", "Al", "Al", "Al", "As", "As", "As", "As", "As", "As", "Al", "Al", "Al", "Al", "Al", "Al", "As", "As", "As", "As", "As", "As", "Al", "Al", "Al", "Al", "Al", "Al", "As", "As", "As", "As", "As", "As", "Al", "Al", "Al", "Al", "Al", "Al", "As", "As", "As", "As", "As", "As", "Al", "Al", "Al", "Al", "Al", "Al", "As", "As", "As", "As", "As", "As", "Al", "Al", "Al", "Al", "Al", "Al", "As", "As", "As", "As", "As", "As", "Al", "Al", "Al", "Al", "Al", "Al", "As", "As", "As", "As", "As", "As", "Al", "Al", "Al", "Al", "Al", "Al", "Sb", "Sb", "Sb", "Sb", "Sb", "Sb", "Sb", "Sb", "Sb", "Sb", "Sb", "Sb", "Sb", "Sb", "Sb", "Sb", "Sb", "Sb", "Sb", "Sb", "Sb", "Sb", "Sb", "Sb", "Sb", "Sb", "Sb", "Sb", "Sb", "Sb"], "cartesian_positions_angstrom": [[2.327, 11.639, -14.205], [4.677, 10.038, -14.184], [7.405, 1.707, -14.13], [2.719, 5.925, -14.07], [4.91, 3.2, -13.771], [8.249, 7.406, -13.678], [8.001, 10.639, -11.76], [4.122, 1.365, -11.698], [7.985, 5.319, -11.723], [3.932, 6.718, -11.556], [0.047, 1.472, -11.363], [4.021, 9.578, -11.403], [1.836, 6.103, -10.005], [2.234, 2.058, -9.997], [6.108, 6.035, -10.041], [1.836, 10.132, -9.946], [5.931, 1.942, -9.893], [6.163, 10.073, -9.904], [2.036, 4.071, -8.586], [5.983, 4.03, -8.578], [1.907, 8.086, -8.534], [2.074, 0.065, -8.501], [6.063, 8.011, -8.542], [6.005, 12.019, -8.421], [-0.002, 4.013, -7.167], [3.989, 8.035, -7.171], [4.008, 4.036, -7.108], [0.035, 0.024, -7.094], [4.017, 12.032, -7.023], [-0.021, 8.024, -7.044], [4.012, 2.033, -5.667], [4.01, 6.046, -5.698], [4.01, 9.998, -5.671], [8.03, 2.034, -5.688], [8.029, 5.991, -5.68], [8.029, 10.053, -5.667], [6.021, 10.034, -4.257], [6.021, 2.007, -4.257], [6.021, 6.021, -4.257], [2.007, 10.034, -4.257], [2.007, 2.007, -4.257], [2.007, 6.021, -4.257], [6.021, 0.0, -2.838], [6.021, 4.014, -2.838], [6.021, 8.028, -2.838], [2.007, 12.041, -2.838], [2.007, 4.014, -2.838], [2.007, 8.028, -2.838], [0.0, 8.028, -1.419], [0.0, 0.0, -1.419], [0.0, 4.014, -1.419], [4.014, 8.028, -1.419], [4.014, 0.0, -1.419], [4.014, 4.014, -1.419], [0.0, 10.034, 0.0], [0.0, 2.007, 0.0], [0.0, 6.021, 0.0], [4.014, 10.034, 0.0], [4.014, 2.007, 0.0], [4.014, 6.021, 0.0], [2.007, 6.021, 1.419], [2.007, 10.034, 1.419], [2.007, 2.007, 1.419], [6.021, 6.021, 1.419], [6.021, 10.034, 1.419], [6.021, 2.007, 1.419], [2.007, 8.028, 2.838], [2.007, 0.0, 2.838], [2.007, 4.014, 2.838], [6.021, 8.028, 2.838], [6.021, 0.0, 2.838], [6.021, 4.014, 2.838], [4.014, 4.014, 4.257], [4.014, 8.028, 4.257], [4.014, 0.0, 4.257], [8.028, 4.014, 4.257], [8.028, 8.028, 4.257], [8.028, 0.0, 4.257], [4.019, 6.02, 5.672], [4.031, 10.037, 5.68], [4.032, 2.006, 5.682], [8.009, 6.019, 5.681], [8.022, 10.036, 5.673], [8.006, 2.007, 5.684], [2.006, 2.002, 7.06], [2.007, 10.07, 7.074], [2.006, 5.99, 7.074], [6.006, 6.071, 7.119], [6.033, 9.987, 7.12], [6.017, 2.006, 7.146], [2.011, 8.031, 8.4], [6.057, 11.985, 8.532], [5.974, 4.072, 8.532], [1.951, 3.965, 8.511], [2.053, 0.044, 8.524], [6.02, 8.028, 8.64], [0.113, 7.963, 9.944], [3.904, 8.117, 9.953], [0.046, -0.013, 9.948], [3.949, 4.02, 9.939], [4.057, 11.93, 9.971], [7.978, 4.102, 9.965], [0.808, 10.027, 11.493], [3.18, 6.032, 11.476], [4.56, 2.0, 11.538], [7.462, 2.009, 11.556], [0.337, 6.025, 11.738], [3.676, 10.032, 11.777], [3.271, 1.227, 14.006], [0.808, 2.833, 13.975], [3.799, 6.812, 14.162], [0.222, 9.255, 14.202], [6.086, 5.118, 14.126], [5.951, 10.894, 14.15], [2.052, 5.285, 16.051], [4.517, 9.408, 16.208], [7.304, 1.2, 15.849], [1.919, 10.875, 16.105], [4.835, 2.868, 15.858], [7.467, 6.665, 16.115], [5.828, 5.249, 18.285], [0.589, 9.35, 18.203], [3.201, 1.326, 18.002], [6.104, 10.828, 18.278], [0.737, 2.812, 17.953], [3.363, 6.771, 18.188], [1.694, 5.171, 20.36], [4.906, 9.413, 20.516], [7.211, 1.446, 20.058], [2.313, 10.968, 20.313], [4.675, 2.894, 20.03], [7.214, 6.791, 20.421]]}}, {"contact_face": "(02-21)", "contact_strains_percent": [0.1, -5.3], "area_angstrom2": 96.7, "formula": "Al51As48Sb42", "electron_barrier_eV": 0.54, "hole_barrier_eV": 1.45, "interface_energy_J_per_m2": 0.76, "k_mesh": [4, 2, 1], "largest_force_eV_per_angstrom": 0.115, "relaxation_settled": true, "thickest_mixed_layer_angstrom": 0.0, "contact_atoms": 42, "contact_atoms_over_3.6_angstrom_from_the_semiconductors": 30, "structure_from_the_learned_potential": {"lattice_angstrom": [[-8.028, 0.0, 0.0], [-4.014, -12.041, 0.0], [-4.588, -3.155, 37.58]], "species": ["Sb", "Sb", "Sb", "Sb", "Sb", "Sb", "Sb", "Sb", "Sb", "Sb", "Sb", "Sb", "Al", "Al", "Al", "Al", "Al", "As", "As", "As", "As", "As", "As", "Al", "Al", "Al", "Al", "Al", "Al", "As", "As", "As", "As", "As", "As", "Al", "Al", "Al", "Al", "Al", "Al", "As", "As", "As", "As", "As", "As", "Al", "Al", "Al", "Al", "Al", "Al", "As", "As", "As", "As", "As", "As", "Al", "Al", "Al", "Al", "Al", "Al", "As", "As", "As", "As", "As", "As", "Al", "Al", "Al", "Al", "Al", "Al", "As", "As", "As", "As", "As", "As", "Al", "Al", "Al", "Al", "Al", "Al", "As", "As", "As", "As", "As", "As", "Al", "Al", "Al", "Al", "Al", "Al", "As", "As", "As", "As", "As", "As", "Al", "Al", "Al", "Al", "Sb", "Sb", "Sb", "Sb", "Sb", "Sb", "Sb", "Sb", "Sb", "Sb", "Sb", "Sb", "Sb", "Sb", "Sb", "Sb", "Sb", "Sb", "Sb", "Sb", "Sb", "Sb", "Sb", "Sb", "Sb", "Sb", "Sb", "Sb", "Sb", "Sb"], "cartesian_positions_angstrom": [[-10.493, -9.194, -13.846], [-5.158, -1.44, -14.195], [-3.982, -5.417, -14.398], [-5.414, -8.101, -13.244], [-3.992, -11.889, -13.177], [-6.903, -4.174, -13.341], [-6.443, -10.615, -12.455], [-7.924, -6.488, -11.941], [-4.082, -2.286, -11.499], [-8.15, -2.212, -11.601], [-3.897, -5.182, -11.509], [-9.596, -10.027, -10.185], [-6.088, -5.966, -10.066], [-9.809, -5.911, -10.055], [-6.12, -2.033, -9.887], [-2.083, -2.038, -9.84], [-6.858, -10.066, -9.824], [-6.01, -8.027, -8.684], [-9.993, -7.921, -8.577], [-2.058, 0.024, -8.538], [-6.074, -4.048, -8.498], [-6.014, -0.023, -8.474], [-1.951, -4.041, -8.452], [-4.031, -8.054, -7.182], [-7.97, -7.984, -7.136], [-4.05, -11.984, -7.111], [-4.03, -4.064, -7.105], [-4.013, -0.04, -7.039], [-8.008, -4.002, -7.009], [-8.024, -6.029, -5.661], [-8.027, -1.956, -5.685], [-4.018, -6.068, -5.712], [-4.016, -2.059, -5.676], [-8.024, -10.014, -5.714], [-4.015, -10.005, -5.7], [-6.021, -10.034, -4.257], [-6.021, -6.021, -4.257], [-10.034, -10.034, -4.257], [-2.007, -6.021, -4.257], [-2.007, -2.007, -4.257], [-6.021, -2.007, -4.257], [-6.021, -8.028, -2.838], [-6.021, -4.014, -2.838], [-10.034, -8.028, -2.838], [-2.007, -4.014, -2.838], [-2.007, 0.0, -2.838], [-6.021, 0.0, -2.838], [-4.014, -12.041, -1.419], [-4.014, -8.028, -1.419], [-8.028, -12.041, -1.419], [-8.028, -8.028, -1.419], [-8.028, -4.014, -1.419], [-4.014, -4.014, -1.419], [-4.014, -10.034, 0.0], [-4.014, -6.021, 0.0], [-8.028, -10.034, 0.0], [-8.028, -6.021, 0.0], [-8.028, -2.007, 0.0], [-4.014, -2.007, 0.0], [-6.021, -2.007, 1.419], [-10.034, -10.034, 1.419], [-2.007, -2.007, 1.419], [-6.021, -10.034, 1.419], [-6.021, -6.021, 1.419], [-2.007, -6.021, 1.419], [-10.034, -12.041, 2.838], [-10.034, -8.028, 2.838], [-6.021, -12.041, 2.838], [-6.021, -8.028, 2.838], [-6.021, -4.014, 2.838], [-2.007, -4.014, 2.838], [-4.014, -4.014, 4.257], [-8.028, -12.041, 4.257], [-8.028, -4.014, 4.257], [-4.014, -12.041, 4.257], [-4.014, -8.028, 4.257], [-8.028, -8.028, 4.257], [-4.01, -2.017, 5.696], [-8.036, -10.038, 5.68], [-8.022, -2.01, 5.695], [-4.007, -10.035, 5.683], [-4.008, -6.013, 5.684], [-8.04, -6.015, 5.672], [-6.032, -6.004, 7.065], [-6.023, -10.039, 7.075], [-2.001, -2.015, 7.111], [-10.034, -10.022, 7.106], [-10.03, -6.011, 7.106], [-6.016, -2.034, 7.115], [-6.044, -8.01, 8.458], [-6.023, -12.035, 8.525], [-6.007, -0.013, 8.524], [-10.031, -8.009, 8.537], [-1.971, -4.013, 8.569], [-6.033, -4.051, 8.57], [-4.066, -8.009, 9.871], [0.005, 0.0, 9.912], [-7.997, -8.003, 9.924], [-8.021, -11.967, 9.944], [-3.996, -4.036, 9.94], [-8.02, -4.048, 10.042], [-4.052, -10.02, 11.264], [-4.106, -1.984, 11.303], [-4.05, -6.05, 11.372], [-8.046, -9.966, 11.384], [-7.965, -1.976, 11.418], [-7.955, -6.085, 11.482], [-10.128, -9.403, 12.612], [-5.992, -10.001, 12.754], [-5.949, -6.027, 12.968], [-5.975, -1.904, 12.931], [-2.079, -2.455, 12.962], [-10.074, -6.639, 13.114], [-5.22, -8.134, 14.459], [-10.141, -11.54, 14.326], [-6.609, -12.091, 14.343], [-5.704, -3.901, 14.655], [-0.3, -0.563, 15.896], [-8.32, -3.585, 15.825], [-7.553, -8.033, 15.988], [-8.813, -10.646, 16.764], [-10.22, -6.403, 16.811], [-3.389, -2.538, 17.152], [-4.441, -5.075, 17.975], [-5.684, -1.186, 18.165], [-11.137, -9.036, 17.65], [-6.289, -7.769, 18.555], [-7.441, -3.631, 18.63], [-4.7, -11.713, 18.789], [-8.581, -6.284, 19.526], [-1.752, -2.202, 19.601], [-7.126, -10.337, 19.646], [-10.232, -8.841, 20.425], [-3.467, -4.85, 20.733], [-4.717, -0.832, 20.912], [-4.531, -7.407, 21.526], [-5.76, -3.416, 21.748], [-11.146, -11.401, 21.616], [-6.167, -10.024, 22.366], [-7.5, -6.045, 22.321], [-8.818, -1.957, 22.662]]}, "structure_relaxed_in_r2scan": {"lattice_angstrom": [[-8.028, 0.0, 0.0], [-4.014, -12.041, 0.0], [-4.554, -3.169, 37.665]], "species": ["Sb", "Sb", "Sb", "Sb", "Sb", "Sb", "Sb", "Sb", "Sb", "Sb", "Sb", "Sb", "Al", "Al", "Al", "Al", "Al", "As", "As", "As", "As", "As", "As", "Al", "Al", "Al", "Al", "Al", "Al", "As", "As", "As", "As", "As", "As", "Al", "Al", "Al", "Al", "Al", "Al", "As", "As", "As", "As", "As", "As", "Al", "Al", "Al", "Al", "Al", "Al", "As", "As", "As", "As", "As", "As", "Al", "Al", "Al", "Al", "Al", "Al", "As", "As", "As", "As", "As", "As", "Al", "Al", "Al", "Al", "Al", "Al", "As", "As", "As", "As", "As", "As", "Al", "Al", "Al", "Al", "Al", "Al", "As", "As", "As", "As", "As", "As", "Al", "Al", "Al", "Al", "Al", "Al", "As", "As", "As", "As", "As", "As", "Al", "Al", "Al", "Al", "Sb", "Sb", "Sb", "Sb", "Sb", "Sb", "Sb", "Sb", "Sb", "Sb", "Sb", "Sb", "Sb", "Sb", "Sb", "Sb", "Sb", "Sb", "Sb", "Sb", "Sb", "Sb", "Sb", "Sb", "Sb", "Sb", "Sb", "Sb", "Sb", "Sb"], "cartesian_positions_angstrom": [[-10.525, -9.219, -13.9], [-5.179, -1.464, -14.336], [-3.937, -5.417, -14.447], [-5.398, -8.133, -13.354], [-3.996, -11.89, -13.172], [-6.896, -4.23, -13.324], [-6.463, -10.631, -12.476], [-7.983, -6.493, -11.871], [-4.041, -2.253, -11.516], [-8.143, -2.236, -11.61], [-3.931, -5.122, -11.507], [-9.581, -10.018, -10.157], [-6.105, -5.959, -10.07], [-9.839, -5.872, -10.049], [-6.092, -2.045, -9.906], [-2.074, -2.065, -9.82], [-6.78, -10.054, -9.859], [-6.007, -8.018, -8.654], [-10.009, -7.912, -8.568], [-2.035, 0.022, -8.536], [-6.084, -4.046, -8.479], [-6.008, -0.022, -8.476], [-1.964, -4.041, -8.404], [-4.034, -8.05, -7.173], [-7.982, -7.981, -7.146], [-4.044, -11.986, -7.113], [-4.042, -4.055, -7.101], [-4.0, -0.039, -7.056], [-8.013, -4.003, -7.002], [-8.022, -6.033, -5.646], [-8.026, -1.953, -5.67], [-4.019, -6.063, -5.695], [-4.016, -2.048, -5.662], [-8.026, -10.012, -5.708], [-4.015, -10.007, -5.685], [-6.021, -10.034, -4.257], [-6.021, -6.021, -4.257], [-10.034, -10.034, -4.257], [-2.007, -6.021, -4.257], [-2.007, -2.007, -4.257], [-6.021, -2.007, -4.257], [-6.021, -8.028, -2.838], [-6.021, -4.014, -2.838], [-10.034, -8.028, -2.838], [-2.007, -4.014, -2.838], [-2.007, 0.0, -2.838], [-6.021, 0.0, -2.838], [-4.014, -12.041, -1.419], [-4.014, -8.028, -1.419], [-8.028, -12.041, -1.419], [-8.028, -8.028, -1.419], [-8.028, -4.014, -1.419], [-4.014, -4.014, -1.419], [-4.014, -10.034, 0.0], [-4.014, -6.021, 0.0], [-8.028, -10.034, 0.0], [-8.028, -6.021, 0.0], [-8.028, -2.007, 0.0], [-4.014, -2.007, 0.0], [-6.021, -2.007, 1.419], [-10.034, -10.034, 1.419], [-2.007, -2.007, 1.419], [-6.021, -10.034, 1.419], [-6.021, -6.021, 1.419], [-2.007, -6.021, 1.419], [-10.034, -12.041, 2.838], [-10.034, -8.028, 2.838], [-6.021, -12.041, 2.838], [-6.021, -8.028, 2.838], [-6.021, -4.014, 2.838], [-2.007, -4.014, 2.838], [-4.014, -4.014, 4.257], [-8.028, -12.041, 4.257], [-8.028, -4.014, 4.257], [-4.014, -12.041, 4.257], [-4.014, -8.028, 4.257], [-8.028, -8.028, 4.257], [-4.009, -2.015, 5.686], [-8.035, -10.037, 5.67], [-8.021, -2.008, 5.686], [-4.006, -10.034, 5.672], [-4.006, -6.011, 5.678], [-8.041, -6.013, 5.665], [-6.032, -6.0, 7.067], [-6.021, -10.04, 7.074], [-2.0, -2.01, 7.113], [-10.034, -10.017, 7.107], [-10.029, -6.008, 7.114], [-6.013, -2.023, 7.117], [-6.044, -8.011, 8.437], [-6.023, -12.032, 8.514], [-6.007, -0.001, 8.511], [-10.029, -8.007, 8.529], [-1.97, -4.004, 8.562], [-6.033, -4.04, 8.553], [-4.073, -8.01, 9.867], [0.008, 0.019, 9.912], [-7.987, -8.0, 9.923], [-8.022, -11.956, 9.943], [-3.999, -4.028, 9.94], [-8.012, -4.03, 10.042], [-4.058, -10.007, 11.253], [-4.116, -1.97, 11.286], [-4.047, -6.048, 11.347], [-8.029, -9.962, 11.37], [-7.96, -1.953, 11.406], [-7.96, -6.07, 11.452], [-10.12, -9.407, 12.594], [-5.988, -10.012, 12.781], [-5.949, -6.028, 12.972], [-5.972, -1.865, 12.952], [-2.081, -2.439, 12.938], [-10.075, -6.622, 13.072], [-5.198, -8.122, 14.448], [-10.15, -11.491, 14.349], [-6.618, -12.103, 14.369], [-5.665, -3.881, 14.634], [-0.29, -0.589, 15.918], [-8.258, -3.611, 15.839], [-7.541, -7.947, 15.982], [-8.777, -10.63, 16.789], [-10.302, -6.454, 16.813], [-3.448, -2.61, 17.164], [-4.474, -5.138, 18.05], [-5.685, -1.174, 18.154], [-11.124, -9.085, 17.706], [-6.366, -7.735, 18.574], [-7.425, -3.649, 18.651], [-4.707, -11.722, 18.832], [-8.684, -6.256, 19.441], [-1.77, -2.233, 19.633], [-7.158, -10.36, 19.686], [-10.212, -8.871, 20.498], [-3.443, -4.87, 20.808], [-4.638, -0.846, 20.841], [-4.52, -7.447, 21.627], [-5.742, -3.451, 21.848], [-11.085, -11.486, 21.608], [-6.124, -10.048, 22.382], [-7.508, -6.038, 22.224], [-8.871, -1.971, 22.596]]}}, {"contact_face": "(01-12)", "contact_strains_percent": [3.4, -2.6], "area_angstrom2": 80.6, "formula": "Al37As35Sb38", "electron_barrier_eV": 0.57, "hole_barrier_eV": 1.42, "interface_energy_J_per_m2": 0.85, "k_mesh": [4, 4, 1], "largest_force_eV_per_angstrom": 0.06, "relaxation_settled": true, "thickest_mixed_layer_angstrom": 0.0, "contact_atoms": 38, "contact_atoms_over_3.6_angstrom_from_the_semiconductors": 25, "structure_from_the_learned_potential": {"lattice_angstrom": [[4.014, 8.028, 0.0], [-8.028, 4.014, 0.0], [-2.805, 2.885, 36.035]], "species": ["Sb", "Sb", "Sb", "Sb", "Sb", "Sb", "Sb", "Sb", "Al", "Al", "As", "As", "As", "As", "As", "Al", "Al", "Al", "Al", "Al", "As", "As", "As", "As", "As", "Al", "Al", "Al", "Al", "Al", "As", "As", "As", "As", "As", "Al", "Al", "Al", "Al", "Al", "As", "As", "As", "As", "As", "Al", "Al", "Al", "Al", "Al", "As", "As", "As", "As", "As", "Al", "Al", "Al", "Al", "Al", "As", "As", "As", "As", "As", "Al", "Al", "Al", "Al", "Al", "As", "As", "As", "As", "As", "Al", "Al", "Al", "Al", "Al", "Sb", "Sb", "Sb", "Sb", "Sb", "Sb", "Sb", "Sb", "Sb", "Sb", "Sb", "Sb", "Sb", "Sb", "Sb", "Sb", "Sb", "Sb", "Sb", "Sb", "Sb", "Sb", "Sb", "Sb", "Sb", "Sb", "Sb", "Sb", "Sb", "Sb"], "cartesian_positions_angstrom": [[-5.837, 2.816, -11.089], [2.185, 8.893, -11.982], [-3.784, 6.628, -11.737], [0.106, 4.95, -11.795], [0.714, 2.159, -12.09], [-4.514, 10.32, -12.006], [-1.367, 7.978, -10.94], [-2.536, 4.187, -10.97], [-5.703, 6.144, -9.892], [1.991, 6.062, -9.838], [-6.021, 4.038, -8.651], [1.919, 8.21, -8.706], [-1.97, 7.371, -8.334], [-2.014, 4.839, -8.401], [-6.02, 8.071, -8.47], [-8.152, 3.998, -7.255], [-4.045, 4.056, -7.134], [0.108, 7.961, -7.096], [0.005, 4.073, -7.067], [-4.022, 7.983, -7.042], [0.003, 10.036, -5.748], [-4.05, 5.994, -5.634], [-3.992, 10.058, -5.736], [-0.019, 1.986, -5.759], [0.027, 6.021, -5.613], [2.007, 6.021, -4.257], [-2.007, 2.007, -4.257], [-2.007, 6.021, -4.257], [-2.007, 10.034, -4.257], [-6.021, 6.021, -4.257], [2.007, 8.028, -2.838], [-2.007, 4.014, -2.838], [-2.007, 8.028, -2.838], [-6.021, 4.014, -2.838], [2.007, 4.014, -2.838], [-4.014, 8.028, -1.419], [4.014, 8.028, -1.419], [0.0, 4.014, -1.419], [0.0, 8.028, -1.419], [-4.014, 4.014, -1.419], [-4.014, 10.034, 0.0], [0.0, 2.007, 0.0], [0.0, 6.021, 0.0], [-4.014, 2.007, 0.0], [-4.014, 6.021, 0.0], [-2.007, 6.021, 1.419], [-2.007, 10.034, 1.419], [-6.021, 6.021, 1.419], [2.007, 6.021, 1.419], [-2.007, 2.007, 1.419], [-2.007, 8.028, 2.838], [-6.021, 4.014, 2.838], [2.007, 4.014, 2.838], [2.007, 8.028, 2.838], [-2.007, 4.014, 2.838], [0.0, 4.014, 4.257], [0.0, 8.028, 4.257], [-4.014, 4.014, 4.257], [-4.014, 8.028, 4.257], [0.0, 0.0, 4.257], [0.007, 6.017, 5.674], [-4.035, 2.024, 5.694], [-4.025, 6.017, 5.69], [-3.992, 10.025, 5.71], [0.008, 2.005, 5.664], [-2.0, 6.058, 7.074], [-2.001, 2.035, 7.051], [2.007, 5.96, 7.094], [-6.04, 5.981, 7.104], [-1.996, 10.067, 7.168], [-1.996, 8.03, 8.568], [-1.983, 4.049, 8.494], [2.001, 8.027, 8.421], [-6.038, 7.945, 8.559], [-6.077, 4.054, 8.658], [-4.022, 8.029, 9.982], [0.066, 7.997, 9.908], [-0.153, -0.06, 10.003], [-0.023, 3.971, 10.001], [-3.971, 4.224, 9.935], [-0.837, 2.023, 11.647], [0.802, 5.996, 11.556], [-3.294, 6.092, 11.66], [-4.358, 10.003, 11.722], [0.27, 10.084, 11.455], [-5.825, 5.758, 12.761], [0.677, 6.12, 14.441], [-3.22, 8.326, 15.044], [-1.171, 2.254, 14.655], [-5.222, 3.975, 14.997], [0.065, 9.419, 14.277], [-3.925, 11.118, 15.226], [-1.974, 5.054, 14.83], [-5.978, 7.527, 15.019], [-2.018, 5.166, 17.779], [2.074, 3.116, 18.337], [-0.043, 9.183, 17.796], [4.009, 7.19, 18.171], [-2.75, 8.025, 17.894], [1.342, 5.963, 18.029], [-4.71, 4.005, 18.016], [-0.65, 2.024, 18.092], [-5.081, 4.119, 21.16], [-1.073, 2.137, 20.936], [-3.067, 8.266, 21.352], [1.013, 6.198, 20.872], [-5.75, 6.996, 21.276], [-1.68, 5.008, 20.975], [-3.77, 11.089, 21.601], [0.222, 9.031, 20.704]]}, "structure_relaxed_in_r2scan": {"lattice_angstrom": [[4.014, 8.028, 0.0], [-8.028, 4.014, 0.0], [-2.877, 2.881, 35.901]], "species": ["Sb", "Sb", "Sb", "Sb", "Sb", "Sb", "Sb", "Sb", "Al", "Al", "As", "As", "As", "As", "As", "Al", "Al", "Al", "Al", "Al", "As", "As", "As", "As", "As", "Al", "Al", "Al", "Al", "Al", "As", "As", "As", "As", "As", "Al", "Al", "Al", "Al", "Al", "As", "As", "As", "As", "As", "Al", "Al", "Al", "Al", "Al", "As", "As", "As", "As", "As", "Al", "Al", "Al", "Al", "Al", "As", "As", "As", "As", "As", "Al", "Al", "Al", "Al", "Al", "As", "As", "As", "As", "As", "Al", "Al", "Al", "Al", "Al", "Sb", "Sb", "Sb", "Sb", "Sb", "Sb", "Sb", "Sb", "Sb", "Sb", "Sb", "Sb", "Sb", "Sb", "Sb", "Sb", "Sb", "Sb", "Sb", "Sb", "Sb", "Sb", "Sb", "Sb", "Sb", "Sb", "Sb", "Sb", "Sb", "Sb"], "cartesian_positions_angstrom": [[-5.781, 2.932, -11.143], [2.257, 8.981, -11.94], [-3.725, 6.717, -11.714], [0.077, 5.008, -11.707], [0.807, 2.224, -12.088], [-4.511, 10.378, -12.005], [-1.203, 8.098, -11.231], [-2.623, 4.203, -10.934], [-5.632, 6.163, -9.855], [1.969, 6.047, -9.848], [-6.003, 4.033, -8.642], [1.902, 8.189, -8.682], [-1.984, 7.376, -8.398], [-2.014, 4.855, -8.37], [-5.99, 8.078, -8.431], [-8.149, 3.992, -7.26], [-4.034, 4.054, -7.113], [0.055, 7.942, -7.103], [0.012, 4.071, -7.06], [-3.962, 7.976, -7.025], [0.002, 10.024, -5.732], [-4.054, 5.993, -5.613], [-3.992, 10.061, -5.72], [-0.019, 1.978, -5.75], [0.027, 6.017, -5.597], [2.007, 6.021, -4.257], [-2.007, 2.007, -4.257], [-2.007, 6.021, -4.257], [-2.007, 10.034, -4.257], [-6.021, 6.021, -4.257], [2.007, 8.028, -2.838], [-2.007, 4.014, -2.838], [-2.007, 8.028, -2.838], [-6.021, 4.014, -2.838], [2.007, 4.014, -2.838], [-4.014, 8.028, -1.419], [4.014, 8.028, -1.419], [0.0, 4.014, -1.419], [0.0, 8.028, -1.419], [-4.014, 4.014, -1.419], [-4.014, 10.034, 0.0], [0.0, 2.007, 0.0], [0.0, 6.021, 0.0], [-4.014, 2.007, 0.0], [-4.014, 6.021, 0.0], [-2.007, 6.021, 1.419], [-2.007, 10.034, 1.419], [-6.021, 6.021, 1.419], [2.007, 6.021, 1.419], [-2.007, 2.007, 1.419], [-2.007, 8.028, 2.838], [-6.021, 4.014, 2.838], [2.007, 4.014, 2.838], [2.007, 8.028, 2.838], [-2.007, 4.014, 2.838], [0.0, 4.014, 4.257], [0.0, 8.028, 4.257], [-4.014, 4.014, 4.257], [-4.014, 8.028, 4.257], [0.0, 0.0, 4.257], [0.009, 6.016, 5.67], [-4.034, 2.024, 5.689], [-4.027, 6.017, 5.682], [-3.995, 10.025, 5.709], [0.003, 2.003, 5.662], [-2.003, 6.045, 7.073], [-2.003, 2.033, 7.065], [2.005, 5.953, 7.109], [-6.042, 5.982, 7.104], [-1.995, 10.066, 7.171], [-1.989, 8.018, 8.539], [-1.981, 4.046, 8.493], [2.003, 8.022, 8.425], [-6.046, 7.936, 8.562], [-6.064, 4.059, 8.645], [-4.006, 8.005, 9.965], [0.06, 7.982, 9.912], [-0.137, -0.07, 9.998], [-0.032, 3.965, 10.027], [-3.964, 4.196, 9.954], [-0.944, 2.002, 11.623], [0.851, 5.981, 11.564], [-3.257, 6.087, 11.652], [-4.316, 9.981, 11.69], [0.185, 10.058, 11.49], [-5.8, 5.8, 12.788], [0.726, 6.126, 14.436], [-3.22, 8.343, 14.999], [-1.146, 2.239, 14.574], [-5.172, 3.9, 14.877], [0.118, 9.266, 14.373], [-3.941, 11.156, 15.193], [-1.977, 5.082, 14.745], [-5.966, 7.513, 15.047], [-1.996, 5.16, 17.648], [2.09, 3.165, 18.364], [-0.028, 9.227, 17.682], [4.042, 7.207, 18.08], [-2.728, 8.034, 17.821], [1.349, 6.002, 18.02], [-4.723, 4.066, 17.845], [-0.654, 2.059, 18.08], [-5.132, 4.174, 21.103], [-1.087, 2.176, 20.906], [-3.085, 8.32, 21.333], [1.021, 6.237, 20.87], [-5.775, 7.056, 21.305], [-1.696, 5.065, 20.9], [-3.844, 11.158, 21.597], [0.201, 9.07, 20.67]]}}], "notes_on_the_results": {"notes": ["the search could add or remove atoms at the chemical potentials given, as if from a reservoir, and the interface energy includes what that gained; had the two crystals been their only source, with pure elements left over, the same cells would give 0.93 J/m², or less if those elements reacted in turn"]}, "run_times": ["structure search with the learned potential PET-MAD, 3 runs (110 to 141 atoms): 396 to 757 s each on 16 vCPUs (AMD EPYC, Intel Xeon).", "r²SCAN relaxation in our DFT code, 3 runs (110 to 141 atoms): 157 to 339 s each on 16 vCPUs (AMD EPYC, Intel Xeon).", "r²SCAN single point in our DFT code (132 atoms): 649 s on 16 vCPUs (Intel Xeon).", "r²SCAN single point in our DFT code, 2 runs (110 to 141 atoms): 195 to 390 s each on 16 vCPUs (Intel Xeon)."]}